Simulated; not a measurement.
{"property": "capture of carriers at a defect's level", "host": "diamond", "formula": "C", "space_group": "Fd-3m", "defect": "Cl on a site of C", "symbol": "Cl_C", "level": "(0/-1)", "series": ["Capture at the levels of Cl_C in diamond", "Capture at the (0/-1) level of Cl_C in diamond, alone and with a neighbouring defect", "Capture at the (0/-1) level of defects on a site of C in diamond", "Capture at the (0/-1) level of Cl on a group-IV site, in several hosts"], "method": "Every value is calculated by DFT, and not measured, in our plane-wave PAW DFT code. Each is under its method's name: the screened hybrid HSE06; DD-r²SCAN, which is r²SCAN with a share of 1/ε∞ = 0.173 of unscreened exact exchange; the middle-range hybrid HISS; or plain r²SCAN, whose gap is too narrow. The cell has 216 sites, on r²SCAN's lattice, with a shifted 2×2×2 k-mesh and smooth cutoffs centred on 390 eV (HSE06, DD-r²SCAN, HISS and r²SCAN). Each charge's start came from a search of many sites, shapes and spins in r²SCAN and HSE06. HSE06 relaxed those starts. To find two states that a downhill path joins, one charge's structure is then given the other charge and relaxed. Each method relaxed both states at those spins, and followed each along the line through the minima, with closed shells kept unpolarised. Lower electronic states were searched for at both minima's structures, and not at the other points. The points take a looser SCF tolerance than the default, which moved a test's energy by under 0.2 meV. Where the carrier leaves its orbital on the defect, the difference of the two curves is extended as a straight line. Levels have Kumagai and Oba's correction (Phys. Rev. B 89, 195205), and count from that method's own band edges. Cross-sections follow Alkauskas, Yan and Van de Walle (Phys. Rev. B 90, 075202), on each method's anharmonic curves. All take HSE06's electron–phonon coupling with the bands within 26 meV of the edge, uncorrected for the cell's charge, and a point charge's Sommerfeld factor at HSE06's harmonic mean mass. That analysis is by our own code. There is no spin–orbit coupling, dispersion term, vibrational entropy or narrowing of the gap by vibrations.", "lab_check": {"result": "This kind missed most of the marks that were set before it was compared with measurements. Only its levels passed. The figures are HSE06's, mostly for Si, Ge and GaN, and no gate oxide or silicon nitride was checked.", "levels": "Passed in HSE06 and DD-r²SCAN, and missed in the other two. 55 of 57 were found, and missed by 0.13 eV on average (10% of the gap), and by up to 0.67. DD-r²SCAN's missed by 0.13, HISS's by 0.18 and r²SCAN's by 0.28. Differences within a host missed by 0.14 eV, which is 90% of their mean size, though those over 0.2 eV had the right sign in 93% of pairs. The only three in oxides (Ga₂O₃ and ZnO) were all about 0.4 eV too shallow (34 to 71% of their depth). HSE06's gaps of GaN and AlN are 8% too narrow, and the other hybrids' 5 to 16% too wide. Oxides' gaps may be further off.", "relaxation_energies": "Missed. 20 were too large by 0.17 eV on average (53% of the measured mean), as an offset and not a factor, and the other hybrids' were larger still. In GaN about 0.07 eV of that comes from how the measured ones are defined. Changes within a host were good to 28%, and those over 0.1 eV had the right sign in 96% of pairs. Ten phonon energies were 37% too low, largely as they leave out the ions beyond the cell.", "light": "Missed. All 16 energies were too low, by 0.45 eV on average (17%; DD-r²SCAN's missed by 12% and HISS's by 11%) and by up to 1.3 in ZnO, though changes over 0.2 eV within a host all had the right sign. Ten widths in GaN were within 11% on average, but their order was unreliable.", "cross_sections": "Missed badly. 30 of 44 got a value. The 16 that release under three times their relaxation energy were off by a median factor of 10, and by up to 10⁵. The other 14 were off by a median factor of about 6,000, and by up to 10¹⁰ or more, nearly all too low, as were all 7 at attractive centres.", "barriers": "Missed. The cross-sections' own had a value for only 11, which missed by 0.02 eV on average, or as much as their size. Of the 16 classical barriers on the curves, 8 were under 0.1 eV, and the rest were 0.12 to 2.3 eV. So a high barrier or a small cross-section here doesn't show that the real capture is slow."}, "known_error": "A random sample, of 69 levels of 25 defects, was repeated in HSE06 in a cell about twice as large, at one k-point. In gaps over 2 eV the levels moved by 0.3% of the gap on average, the relaxation energies by 1.5% of their mean and the barriers by 5% of theirs. In narrower gaps those were 1.3%, 7% and 27%, the last mostly in a few cases. Cross-sections typically moved under twofold, but at worst by over 10⁵ (in Ge). By the later, fuller set of those repeats, about one in nine distances between the minima, and one in seven Huang–Rhys factors, moved by 10% or more. Searching 26 crossings in all coordinates changed their barriers by about 20% of their mean, and lowered 5 by over 0.1 eV. In a small cell, VASP's HSE06 repeated 172 sums of the two relaxation energies to 0.3% of their mean in the wider gaps, and to 0.5% in the narrower. In one more it ended in another electronic state, and was 55% higher. A barrier that rests on an extended curve is rough. Searching 47 defects again, with three times the random moves, found a state that was over 0.1 eV lower at 5 of their 154 stable charges (3%), all in oxides.", "definitions": "Q is the mass-weighted distance along the straight line from the higher charge's minimum (x = 0) to the lower's (x = 1). A charge's relaxation energy is its energy at the other's structure above its own minimum. Its phonon energy is from the cell's curvature along Q about that minimum, and its Huang–Rhys factor counts the phonons in its relaxation. A barrier on the curves is the least classical energy at which the two states meet, with the carrier at its band's edge. Tunnelling or a crossing off the line can make a real activation energy far lower, and a repulsive centre's field adds to it. Marcus's is (released − λ)²/4λ, for the mean relaxation energy λ, where the two are within twofold. A capture is inverted if it releases more than the final charge's relaxation energy. Light's energies are vertical ones, between the level and that band's edge. They're given where they lie in the gap and both charges keep the carrier on the defect, and don't show that it glows. A width is at half height, for a Gaussian. It takes one vibration along the line for all those in the cell, and so is narrower than they would give wherever soft and stiff ones both take part. A cross-section is for direct capture by many phonons alone, into one final structure, and is the coefficient over √(3kT/m), with the density-of-states mass. It leaves out capture through excited or hydrogen-like states, other vibrations, Auger capture and light, so a real one can be far larger. The carrier is taken to be in its band, though many oxides trap holes by themselves. A host's atom between the sites, with an empty site beside it, has sometimes just swung aside by about 1 Å, with its bonds whole. A small v is a vacancy.", "notes_with_values_in_HSE06_unless_they_name_another_method": ["Some of these results are doubtful; see the notes after them."], "band_gap_eV": {"HSE06": 5.29, "DD-r²SCAN": 5.59, "HISS": 6.02, "r²SCAN": 4.36}, "level_above_valence_band_eV": {"HSE06": 3.97, "DD-r²SCAN": 4.2, "HISS": 4.55, "r²SCAN": 3.42}, "distance_between_the_minima_u½Å": {"HSE06": 1.08, "DD-r²SCAN": 1.07, "HISS": 1.07, "r²SCAN": 1.05}, "longest_move_of_an_atom_Å": {"HSE06": 0.13, "DD-r²SCAN": 0.13, "HISS": 0.13, "r²SCAN": 0.13}, "states": [{"charge": 0, "net_spin_μB": 3, "structure_in_HSE06": "One Cl lies on a 4-fold site of C, with 4 C at 1.72 to 2.05 Å.", "relaxation_energy_eV": {"HSE06": 0.44, "DD-r²SCAN": 0.44, "HISS": 0.47, "r²SCAN": 0.41}, "phonon_energy_meV": {"HSE06": 55, "DD-r²SCAN": 56, "HISS": 58, "r²SCAN": 54}, "Huang_Rhys_factor": {"HSE06": 8.1, "DD-r²SCAN": 8.0, "HISS": 8.3, "r²SCAN": 7.5}}, {"charge": -1, "net_spin_μB": 2, "structure_in_HSE06": "One Cl lies 0.42 Å from a 4-fold site of C, with 4 C at 1.73 to 2.08 Å.", "relaxation_energy_eV": {"HSE06": 0.46, "DD-r²SCAN": 0.46, "HISS": 0.51, "r²SCAN": 0.4}, "phonon_energy_meV": {"HSE06": 61, "DD-r²SCAN": 62, "HISS": 64, "r²SCAN": 60}, "Huang_Rhys_factor": {"HSE06": 7.5, "DD-r²SCAN": 7.4, "HISS": 7.9, "r²SCAN": 6.7}}], "electron_capture": {"reaction": "Cl_C(0) + e⁻ → Cl_C(-1)", "centre": "neutral", "energy_released_eV": {"HSE06": 1.32, "DD-r²SCAN": 1.38, "HISS": 1.47, "r²SCAN": 0.93}, "barrier_rests_on_an_extended_curve_in": "HSE06, DD-r²SCAN, HISS and r²SCAN", "barrier_on_the_curves_eV": {"DD-r²SCAN": "0.4 to 0.8, by where the extension begins"}, "Marcus's_barrier_eV": {"HSE06": 0.42, "DD-r²SCAN": 0.48, "HISS": 0.48, "r²SCAN": 0.17}, "emitted_light_eV": {"HSE06": 0.86, "DD-r²SCAN": 0.92, "HISS": 0.96, "r²SCAN": 0.53}, "its_width_at_0_K_eV": {"HSE06": 0.36, "DD-r²SCAN": 0.36, "HISS": 0.4, "r²SCAN": 0.32}, "absorbed_light_that_frees_the_carrier_eV": {"HSE06": 1.77, "DD-r²SCAN": 1.83, "HISS": 1.94, "r²SCAN": 1.34}, "direct_multiphonon_cross_section_at_300_K_cm²": {"HSE06": 9.9e-19, "HISS": 1.1e-19, "r²SCAN": 6.5e-17}, "its_range_among_the_hybrids_in_decades": 1.0, "in_HSE06": {"coupling_eV_per_u½Å": 0.038, "coupling_taken_at": "Cl_C(-1)", "Sommerfeld_factor_at_300_K": 1.0, "coefficient_at_300_K_cm³_per_s": 1.7e-11, "cross_section_cm²": {"150 K": 4.3e-19, "450 K": 3.2e-18}, "its_activation_energy_near_300_K_eV": 0.06}}, "hole_capture": {"reaction": "Cl_C(-1) + h⁺ → Cl_C(0)", "centre": "attractive", "energy_released_eV": {"HSE06": 3.97, "DD-r²SCAN": 4.2, "HISS": 4.55, "r²SCAN": 3.42}, "barrier_on_the_curves_eV": {"HSE06": "over 2.5", "DD-r²SCAN": "over 2.5", "HISS": "over 2.5", "r²SCAN": "over 2.5"}, "Marcus's_barrier_eV": {"HSE06": "over 2.5", "DD-r²SCAN": "over 2.5", "HISS": "over 2.5", "r²SCAN": "over 2.5"}, "emitted_light_eV": {"HSE06": 3.53, "DD-r²SCAN": 3.76, "HISS": 4.08, "r²SCAN": 3.02}, "its_width_at_0_K_eV": {"HSE06": 0.36, "DD-r²SCAN": 0.37, "HISS": 0.38, "r²SCAN": 0.35}, "absorbed_light_that_frees_the_carrier_eV": {"HSE06": 4.43, "DD-r²SCAN": 4.66, "HISS": 5.06, "r²SCAN": 3.83}, "doubts_on_the_cross_section": "In HSE06 the capture releases over three times its relaxation energy, where one vibration gives far too little, and other routes usually take over. An attractive centre often captures much faster through its hydrogen-like states.", "direct_multiphonon_cross_section_at_300_K_cm²": {"HSE06": "under 1e-24", "DD-r²SCAN": "under 1e-24", "HISS": "under 1e-24", "r²SCAN": "under 1e-24"}, "in_HSE06": {"coupling_eV_per_u½Å": 0.038, "coupling_taken_at": "Cl_C(0)", "Sommerfeld_factor_at_300_K": 16.0}}, "agreement_between_methods": {"the_level_lies": {"in the gap's upper half": "HSE06, DD-r²SCAN, HISS and r²SCAN"}, "the_lower_barrier_on_the_curves_is": {"the electron's": "HSE06, HISS and r²SCAN"}, "the_electron's_capture_is": {"inverted": "HSE06, DD-r²SCAN, HISS and r²SCAN"}, "the_hole's_capture_is": {"inverted": "HSE06, DD-r²SCAN, HISS and r²SCAN"}, "range_of_λ_among_the_hybrids_as_percent_of_its_mean": 9}, "atoms_in_HSE06": {"orbital_that_takes_the_carrier": "By Löwdin's projections at x = 0.5 and one k-point, which can make like atoms differ, it has 26% on C2 (mostly p), 25% on C1 (mostly p) and 22% on Cl1 (mostly s), and 3% on the half of the atoms that is furthest from the defect.", "bonds_and_near_distances_that_change_most_Å_from_0_to_-1": ["C1–C2 3.11 → 3.25", "C7–C1 1.472 → 1.436", "C8–C2 1.472 → 1.436", "C3–Cl1 2.050 → 2.082", "C4–Cl1 2.050 → 2.082", "C5–C9 1.575 → 1.595", "C10–C6 1.575 → 1.595"], "columns": "atom | place at x = 0, in Å from the defect's middle | move to x = 1, in Å | moments at x = 0 and 1, in μB", "nearest_atoms": ["Cl1 | 0.00 0.00 0.00 | 0.14 0.00 0.00 | 0.63 0.39", "C1 | 0.75 1.10 1.10 | -0.03 0.05 0.05 | 0.23 0.03", "C2 | 0.75 -1.10 -1.10 | -0.03 -0.05 -0.05 | 0.23 0.03", "C3 | -1.37 -1.08 1.08 | 0.04 0.04 -0.04 | 0.45 0.42", "C4 | -1.37 1.08 -1.08 | 0.04 -0.04 0.04 | 0.45 0.42", "C5 | 1.54 1.84 0.04 | -0.01 0.01 0.03 | 0.03 0.01", "C6 | 1.54 0.04 1.84 | -0.01 0.03 0.01 | 0.03 0.01", "C7 | -0.28 1.84 1.84 | 0.00 0.03 0.03 | 0.04 0.01", "C8 | -0.28 -1.84 -1.84 | 0.00 -0.03 -0.03 | 0.04 0.01", "C9 | 2.38 0.88 -0.88 | -0.03 -0.01 0.01 | 0.01 0.01", "C10 | 2.38 -0.88 0.88 | -0.03 0.01 -0.01 | 0.01 0.01"]}, "curves_in_HSE06": {"columns": "x | Q in u½Å | the cell's energy in eV above its own minimum, of Cl_C(0) | of Cl_C(-1). Brackets mark a point that the curve leaves out, as one charge's electrons are changing their state there or before it, and a dash one that wasn't obtained.", "points": ["-4.23 | -4.58 | (3.718) | –", "-2.00 | -2.16 | (0.817) | –", "-1.23 | -1.34 | 0.570 | –", "-0.57 | -0.62 | 0.131 | (0.849)", "0.00 | 0.00 | 0.000 | 0.461", "0.25 | 0.27 | 0.027 | 0.270", "0.50 | 0.54 | 0.108 | 0.124", "0.75 | 0.81 | 0.247 | 0.032", "1.00 | 1.08 | 0.442 | 0.000", "1.53 | 1.65 | 1.045 | 0.154", "2.03 | 2.20 | 1.868 | 0.614", "2.54 | 2.75 | 2.936 | 1.410", "3.06 | 3.31 | 4.314 | 2.607"]}, "host_crystal": {"primitive_cell_Å": ["0.0000 1.7799 -1.7799", "-1.7799 -1.7799 0.0000", "0.0000 1.7799 1.7799"], "supercell_matrix": [[-3, 0, 3], [-3, 0, -3], [-3, -6, -3]], "nearest_image_Å": 10.7, "means_over_directions_in_r²SCAN": {"optical_permittivity": 5.78, "static_permittivity": 5.78}, "masses_of_one_band_and_valley_in_HSE06": {"electron": {"density_of_states": 0.48, "harmonic_mean": 0.37}, "hole": {"density_of_states": 0.61, "harmonic_mean": 0.33}}}, "notes_on_the_results": {"notes_with_values_in_HSE06_unless_they_name_another_method": ["In the search for starts Cl_C(0) had another spin within 0.1 eV, so its spin is undecided.", "In r²SCAN the search's lowest Cl_C(0) had a net spin of 1 μB, but that method's values here are at HSE06's spin.", "In DD-r²SCAN the range of the electron's barrier includes an extension from a point at which two orbitals seem to mix, which tends to be too high."]}, "run_times": ["HSE06 relaxation and search for lower electronic states in our DFT code, 3 runs (216 atoms): 30 to 42 s each on one H100.", "HSE06 in our DFT code: both charges' relaxations, the points of both curves, and the searches for lower electronic states (216 atoms): 229 s on one H100.", "HSE06 relaxation of the perfect supercell, and band edges in the primitive cell, in our DFT code (216 atoms): 9 s on one H200.", "HSE06 electron–phonon couplings with the band edges in our DFT code (216 atoms): 120 s on one H100.", "DD-r²SCAN in our DFT code: both charges' relaxations, the points of both curves, and the searches for lower electronic states (216 atoms): 238 s on one H100.", "DD-r²SCAN relaxation of the perfect supercell, and band edges in the primitive cell, in our DFT code (216 atoms): 15 s on one H200.", "HISS in our DFT code: both charges' relaxations, the points of both curves, and the searches for lower electronic states (216 atoms): 280 s on one H100.", "HISS relaxation of the perfect supercell, and band edges in the primitive cell, in our DFT code (216 atoms): 27 s on one H200.", "r²SCAN in our DFT code: both charges' relaxations, the points of both curves, and the searches for lower electronic states (216 atoms): 1,296 s on 32 vCPUs (AMD EPYC 9755).", "r²SCAN relaxation of the perfect supercell, and band edges in the primitive cell, in our DFT code (216 atoms): 27 s on 32 vCPUs (Intel Xeon)."]}